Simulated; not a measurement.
{"material": "RhSi on AlN(10-10)", "family": "contacts to nitride semiconductors", "design": {"semiconductor": "AlN", "face": "(10-10)", "contact": "RhSi"}, "name": "RhSi on AlN(10-10)", "semiconductor": "AlN", "semiconductor_face": "(10-10)", "contact": "RhSi", "contact_structure": "FeSi type", "contact_space_group": "P2_13", "spin": "none, so any magnetic order is left out", "terminating_element": null, "segregated_element": null, "method": "Periodic cells of alternating semiconductor and contact, each with two interfaces and its own orientation of the contact, which takes the strain. The learned potential PET-MAD chose each cell's endings and arrangement. Our DFT code then relaxed all but the semiconductor's middle in r²SCAN (PAW, 480 eV). A barrier joins r²SCAN's Fermi level to the bulk's HSE06 band edges through the electrostatic potential in that middle, with spin–orbit coupling in the valence edge. It and the interface energy are means of the cell's two interfaces. The interface energy is against the bulk semiconductor and the strained contact, whose strain energy is the learned potential's, at the chemical potentials given, which are in the middle of any range that is left free, and against the pure element for any added atoms. That with no reservoir has each cell at the potentials that favour it least, of those that the two crystals allow. A relaxation has settled once its forces are under 0.12 eV/Å and the next step promises under 0.03 eV, or once they are under 0.35 eV/Å and two steps have gained under 0.03 eV.", "check_against_measurements": {"summary": "This method failed its comparison with measurements on such contacts. Against published electron barriers of 13 contacts on GaN and AlN, it was 1.16 eV off (root mean square), though studies of n-type and p-type layers differ by more than that among themselves. Within one study, the difference between two contacts was 1.00 eV off, which is worse than the 0.42 eV of predicting none. AlGaN₂, BN, most compounds and interface energies are unchecked. That comparison came before the search was made to favour stoichiometric faces, and a rerun of most of its cases was still worse than predicting none. The calculated gaps of GaN and AlN are 3.15 and 5.61 eV, against a measured 3.43 (Liu et al., MRS Proceedings) and 6.02 (Physical Review B 82, 075208, 2010). So these values are this method's, and aren't known to be a real contact's.", "properties": {}}, "notes": ["every interface is clean and at 0 K; the search lets the outer 3 to 4 Å of each crystal mix, which for a reactive metal can take up most or all of the contact, as that may be only 11 Å thick", "the search is short and can miss the lowest arrangement, and the barriers have no image lowering or band bending", "the k-mesh is shifted to leave out the zone's centre, so states at a band's very edge aren't sampled; a negative barrier means that the Fermi level lies in the band, and its size is rough", "VASP supplied the band edges' small steps from the k-mesh to the true extrema, and the spin–orbit shift", "in choosing the cells, any more or less N than a stoichiometric face has was priced at whichever end of the semiconductor's range of chemical potentials favours it least"], "electron_barrier_eV": 2.58, "hole_barrier_eV": 3.02, "hse06_band_gap_eV": 5.61, "interface_energy_J_per_m2": 2.08, "interface_energy_with_no_reservoir_J_per_m2": 2.22, "values_are": "means over the cells", "cells_without_a_result": 0, "barrier_standard_error_eV": 0.14, "barrier_standard_error_is": "from the 0.27 eV by which such a contact's cells usually scatter", "chemical_potentials_against_the_elements_eV": {"Al": -1.63, "N": -1.63, "Rh": -0.81, "Si": -0.81}, "cells": [{"contact_face": "(110)", "contact_strains_percent": [6.2, -6.2], "area_angstrom2": 30.9, "formula": "Al36N36Rh16Si16", "electron_barrier_eV": 2.62, "hole_barrier_eV": 2.99, "interface_energy_J_per_m2": 1.78, "k_mesh": [6, 4, 1], "largest_force_eV_per_angstrom": 0.107, "relaxation_settled": true, "thickest_mixed_layer_angstrom": 0.0, "contact_atoms": 32, "contact_atoms_over_3.6_angstrom_from_the_semiconductors": 22, "structure_from_the_learned_potential": {"lattice_angstrom": [[0.0, 4.974, 0.0], [-6.212, 0.0, 0.0], [0.951, 0.005, 38.258]], "species": ["Si", "Si", "Rh", "Si", "Rh", "Rh", "Rh", "Si", "Si", "Al", "N", "Al", "N", "N", "Al", "N", "Al", "Al", "N", "N", "Al", "N", "N", "Al", "Al", "Al", "N", "Al", "N", "Al", "N", "Al", "N", "Al", "N", "Al", "N", "Al", "N", "Al", "N", "Al", "N", "Al", "N", "Al", "N", "Al", "N", "Al", "N", "Al", "N", "Al", "N", "Al", "N", "Al", "N", "Al", "N", "Al", "N", "Al", "N", "Al", "Al", "N", "N", "N", "Al", "N", "Al", "Al", "N", "Al", "N", "N", "Al", "N", "Al", "Si", "Si", "Rh", "Rh", "Rh", "Rh", "Si", "Si", "Si", "Si", "Rh", "Rh", "Rh", "Rh", "Si", "Si", "Si", "Si", "Rh", "Rh", "Rh", "Rh", "Si"], "cartesian_positions_angstrom": [[-0.463, 3.032, -15.997], [-5.159, 0.554, -15.65], [-4.374, 3.209, -14.895], [-2.626, 4.794, -14.897], [-1.87, 2.012, -14.285], [-0.466, 4.524, -14.16], [-4.362, 0.743, -13.368], [-6.123, 2.448, -12.986], [-3.363, 2.756, -12.797], [-6.129, 4.981, -11.371], [-6.185, 3.05, -11.255], [-3.166, 0.103, -11.227], [-3.136, 3.164, -11.131], [-1.529, 0.596, -10.428], [-1.533, 2.488, -10.337], [-4.685, 0.6, -10.24], [-4.689, 2.478, -10.241], [-1.543, 4.984, -8.558], [-1.547, 3.08, -8.564], [-4.667, 3.085, -8.496], [-4.667, 4.974, -8.465], [-3.088, 0.595, -7.641], [-0.019, 0.597, -7.625], [-3.096, 2.494, -7.618], [-0.011, 2.492, -7.606], [-0.006, 0.012, -5.816], [-0.004, 3.088, -5.835], [-3.099, 0.014, -5.824], [-3.102, 3.087, -5.842], [-1.553, 2.501, -4.931], [-1.553, 0.602, -4.931], [-4.659, 2.501, -4.931], [-4.659, 0.602, -4.931], [-4.659, 0.014, -3.138], [-4.659, 3.089, -3.138], [-1.553, 0.014, -3.138], [-1.553, 3.089, -3.138], [0.0, 2.501, -2.242], [0.0, 0.602, -2.242], [-3.106, 2.501, -2.242], [-3.106, 0.602, -2.242], [-3.106, 0.014, -0.448], [-3.106, 3.089, -0.448], [0.0, 0.014, -0.448], [0.0, 3.089, -0.448], [-4.659, 2.501, 0.448], [-4.659, 0.602, 0.448], [-1.553, 2.501, 0.448], [-1.553, 0.602, 0.448], [-1.553, 0.014, 2.242], [-1.553, 3.089, 2.242], [-4.659, 0.014, 2.242], [-4.659, 3.089, 2.242], [-3.106, 2.501, 3.138], [-3.106, 0.602, 3.138], [0.0, 2.501, 3.138], [0.0, 0.602, 3.138], [0.0, 0.014, 4.931], [0.0, 3.089, 4.931], [-3.106, 0.014, 4.931], [-3.106, 3.089, 4.931], [-1.559, 2.501, 5.824], [-1.557, 0.601, 5.842], [-4.653, 2.5, 5.816], [-4.656, 0.602, 5.835], [-4.648, 4.98, 7.605], [-1.562, 4.982, 7.618], [-4.64, 3.085, 7.624], [-1.57, 3.083, 7.641], [-6.204, 0.599, 8.496], [-6.202, 2.489, 8.465], [-3.113, 0.595, 8.563], [-3.116, 2.499, 8.557], [-6.181, 4.966, 10.242], [-6.182, 3.088, 10.239], [-3.126, 4.977, 10.336], [-3.13, 3.084, 10.427], [-1.524, 0.682, 11.13], [-1.491, 2.595, 11.227], [-4.687, 0.566, 11.255], [-4.74, 2.498, 11.374], [-1.3, 0.274, 12.796], [-4.75, 4.941, 12.984], [-0.306, 3.24, 13.372], [-4.197, 2.048, 14.157], [-2.794, 4.506, 14.284], [-0.29, 0.727, 14.892], [-2.04, 2.31, 14.898], [-5.717, 3.049, 15.647], [-4.2, 0.554, 15.995], [-1.711, 4.779, 16.575], [-3.484, 3.197, 16.738], [-1.026, 2.07, 17.374], [-5.788, 4.584, 17.55], [-3.327, 0.72, 18.262], [-5.117, 2.294, 18.335], [-2.615, 3.036, 18.959], [-1.098, 0.549, 19.297], [-4.807, 4.782, 19.924], [-0.385, 3.207, 19.994], [-4.135, 2.097, 20.706], [-2.685, 4.558, 20.885], [-0.229, 0.71, 21.518], [-2.001, 2.291, 21.683]]}, "structure_relaxed_in_r2scan": {"lattice_angstrom": [[0.0, 4.974, 0.0], [-6.212, 0.0, 0.0], [0.937, 0.002, 38.322]], "species": ["Si", "Si", "Rh", "Si", "Rh", "Rh", "Rh", "Si", "Si", "Al", "N", "Al", "N", "N", "Al", "N", "Al", "Al", "N", "N", "Al", "N", "N", "Al", "Al", "Al", "N", "Al", "N", "Al", "N", "Al", "N", "Al", "N", "Al", "N", "Al", "N", "Al", "N", "Al", "N", "Al", "N", "Al", "N", "Al", "N", "Al", "N", "Al", "N", "Al", "N", "Al", "N", "Al", "N", "Al", "N", "Al", "N", "Al", "N", "Al", "Al", "N", "N", "N", "Al", "N", "Al", "Al", "N", "Al", "N", "N", "Al", "N", "Al", "Si", "Si", "Rh", "Rh", "Rh", "Rh", "Si", "Si", "Si", "Si", "Rh", "Rh", "Rh", "Rh", "Si", "Si", "Si", "Si", "Rh", "Rh", "Rh", "Rh", "Si"], "cartesian_positions_angstrom": [[-0.448, 3.011, -16.017], [-5.129, 0.586, -15.665], [-4.365, 3.19, -14.937], [-2.63, 4.785, -14.958], [-1.863, 1.974, -14.269], [-0.47, 4.471, -14.186], [-4.361, 0.741, -13.381], [-6.111, 2.464, -12.982], [-3.37, 2.757, -12.812], [-6.111, 5.006, -11.379], [-6.183, 3.08, -11.237], [-3.188, 0.121, -11.249], [-3.139, 3.179, -11.131], [-1.532, 0.614, -10.426], [-1.534, 2.504, -10.36], [-4.689, 0.625, -10.213], [-4.688, 2.493, -10.25], [-1.544, 4.998, -8.589], [-1.548, 3.091, -8.56], [-4.666, 3.098, -8.482], [-4.667, 4.988, -8.475], [-3.084, 0.604, -7.631], [-0.023, 0.605, -7.615], [-3.094, 2.503, -7.629], [-0.013, 2.501, -7.618], [-0.008, 0.014, -5.829], [-0.004, 3.09, -5.825], [-3.098, 0.016, -5.837], [-3.102, 3.09, -5.832], [-1.553, 2.501, -4.931], [-1.553, 0.602, -4.931], [-4.659, 2.501, -4.931], [-4.659, 0.602, -4.931], [-4.659, 0.014, -3.138], [-4.659, 3.089, -3.138], [-1.553, 0.014, -3.138], [-1.553, 3.089, -3.138], [0.0, 2.501, -2.242], [0.0, 0.602, -2.242], [-3.106, 2.501, -2.242], [-3.106, 0.602, -2.242], [-3.106, 0.014, -0.448], [-3.106, 3.089, -0.448], [0.0, 0.014, -0.448], [0.0, 3.089, -0.448], [-4.659, 2.501, 0.448], [-4.659, 0.602, 0.448], [-1.553, 2.501, 0.448], [-1.553, 0.602, 0.448], [-1.553, 0.014, 2.242], [-1.553, 3.089, 2.242], [-4.659, 0.014, 2.242], [-4.659, 3.089, 2.242], [-3.106, 2.501, 3.138], [-3.106, 0.602, 3.138], [0.0, 2.501, 3.138], [0.0, 0.602, 3.138], [0.0, 0.014, 4.931], [0.0, 3.089, 4.931], [-3.106, 0.014, 4.931], [-3.106, 3.089, 4.931], [-1.561, 2.503, 5.836], [-1.557, 0.603, 5.831], [-4.651, 2.501, 5.828], [-4.655, 0.603, 5.824], [-4.646, 4.986, 7.616], [-1.565, 4.989, 7.628], [-4.636, 3.091, 7.613], [-1.575, 3.09, 7.63], [-6.205, 0.611, 8.48], [-6.204, 2.5, 8.473], [-3.112, 0.604, 8.557], [-3.115, 2.511, 8.587], [-6.183, 4.979, 10.247], [-6.182, 3.111, 10.211], [-3.125, 4.99, 10.357], [-3.128, 3.101, 10.424], [-1.52, 0.692, 11.127], [-1.471, 2.607, 11.245], [-4.688, 0.593, 11.233], [-4.759, 2.518, 11.376], [-1.288, 0.272, 12.807], [-4.76, 4.951, 12.978], [-0.299, 3.228, 13.377], [-4.189, 1.987, 14.178], [-2.796, 4.463, 14.264], [-0.293, 0.705, 14.932], [-2.029, 2.299, 14.951], [-5.741, 3.074, 15.659], [-4.21, 0.526, 16.01], [-1.687, 4.73, 16.613], [-3.521, 3.2, 16.714], [-1.036, 2.085, 17.372], [-5.783, 4.604, 17.647], [-3.301, 0.7, 18.266], [-5.136, 2.265, 18.355], [-2.628, 3.063, 18.954], [-1.094, 0.576, 19.361], [-4.798, 4.752, 19.96], [-0.42, 3.187, 20.048], [-4.151, 2.117, 20.668], [-2.685, 4.572, 20.943], [-0.201, 0.714, 21.601], [-2.035, 2.244, 21.702]]}}, {"contact_face": "(100)", "contact_strains_percent": [6.2, -0.5], "area_angstrom2": 46.3, "formula": "Al54N54Rh22Si24", "electron_barrier_eV": 2.59, "hole_barrier_eV": 3.01, "interface_energy_J_per_m2": 2.13, "k_mesh": [6, 4, 1], "largest_force_eV_per_angstrom": 0.118, "relaxation_settled": true, "thickest_mixed_layer_angstrom": 0.0, "contact_atoms": 46, "contact_atoms_over_3.6_angstrom_from_the_semiconductors": 32, "structure_from_the_learned_potential": {"lattice_angstrom": [[0.0, 4.974, 0.0], [-9.318, 0.0, 0.0], [3.842, 0.017, 38.178]], "species": ["Si", "Si", "Rh", "Rh", "Si", "Rh", "Rh", "Si", "Rh", "Si", "Si", "Al", "Al", "N", "N", "Al", "N", "N", "Al", "N", "N", "Al", "Al", "N", "Al", "Al", "Al", "N", "N", "N", "N", "N", "Al", "Al", "Al", "Al", "N", "Al", "N", "Al", "N", "Al", "N", "Al", "N", "Al", "N", "Al", "N", "Al", "N", "Al", "N", "Al", "N", "Al", "N", "Al", "N", "Al", "N", "Al", "N", "Al", "N", "Al", "N", "Al", "N", "Al", "N", "Al", "N", "Al", "N", "Al", "N", "Al", "N", "Al", "N", "Al", "N", "Al", "N", "Al", "N", "Al", "N", "Al", "N", "Al", "N", "Al", "N", "Al", "Al", "Al", "N", "N", "N", "N", "N", "Al", "Al", "Al", "N", "Al", "Al", "N", "N", "Al", "N", "N", "Al", "N", "N", "Al", "Al", "Si", "Si", "Rh", "Si", "Rh", "Rh", "Si", "Rh", "Rh", "Si", "Si", "Si", "Si", "Rh", "Rh", "Rh", "Rh", "Si", "Si", "Si", "Si", "Rh", "Rh", "Rh", "Rh", "Si", "Si", "Si", "Si", "Rh", "Rh", "Rh", "Rh", "Si", "Si"], "cartesian_positions_angstrom": [[-8.433, 2.074, -15.173], [-3.78, 2.096, -15.196], [-1.502, 3.082, -15.115], [-5.98, 2.985, -15.028], [-4.728, 4.762, -13.93], [-2.515, 0.553, -13.823], [-6.973, 0.498, -13.819], [0.003, 4.619, -13.776], [-9.295, 2.061, -12.962], [-6.915, 2.727, -12.899], [-2.315, 2.672, -12.875], [-3.063, 0.056, -11.337], [-6.269, 0.056, -11.326], [-3.033, 3.095, -11.306], [-6.278, 3.089, -11.281], [-9.315, 5.019, -11.106], [-0.007, 3.15, -10.993], [-4.662, 0.594, -10.455], [-4.66, 2.493, -10.434], [-1.595, 0.606, -10.276], [-7.732, 0.605, -10.269], [-7.79, 2.488, -10.235], [-1.53, 2.487, -10.224], [-4.656, 3.078, -8.635], [-4.66, 4.988, -8.579], [-1.57, 4.978, -8.476], [-7.75, 4.976, -8.474], [-7.748, 3.086, -8.476], [-1.573, 3.088, -8.472], [-6.182, 0.599, -7.638], [-3.138, 0.599, -7.639], [-9.32, 0.6, -7.618], [-6.188, 2.496, -7.627], [-3.132, 2.495, -7.623], [-9.318, 2.497, -7.591], [-6.203, 0.014, -5.826], [-6.202, 3.088, -5.844], [-3.114, 0.014, -5.825], [-3.116, 3.088, -5.842], [-0.0, 0.012, -5.812], [-0.0, 3.091, -5.819], [-7.765, 2.501, -4.931], [-7.765, 0.602, -4.931], [-4.659, 2.501, -4.931], [-4.659, 0.602, -4.931], [-1.553, 2.501, -4.931], [-1.553, 0.602, -4.931], [-4.659, 0.014, -3.138], [-4.659, 3.089, -3.138], [-1.553, 0.014, -3.138], [-1.553, 3.089, -3.138], [-7.765, 0.014, -3.138], [-7.765, 3.089, -3.138], [-6.212, 2.501, -2.242], [-6.212, 0.602, -2.242], [-3.106, 2.501, -2.242], [-3.106, 0.602, -2.242], [0.0, 2.501, -2.242], [0.0, 0.602, -2.242], [-3.106, 0.014, -0.448], [-3.106, 3.089, -0.448], [0.0, 0.014, -0.448], [0.0, 3.089, -0.448], [-6.212, 0.014, -0.448], [-6.212, 3.089, -0.448], [-4.659, 2.501, 0.448], [-4.659, 0.602, 0.448], [-1.553, 2.501, 0.448], [-1.553, 0.602, 0.448], [-7.765, 2.501, 0.448], [-7.765, 0.602, 0.448], [-1.553, 0.014, 2.242], [-1.553, 3.089, 2.242], [-7.765, 0.014, 2.242], [-7.765, 3.089, 2.242], [-4.659, 0.014, 2.242], [-4.659, 3.089, 2.242], [-3.106, 2.501, 3.138], [-3.106, 0.602, 3.138], [0.0, 2.501, 3.138], [0.0, 0.602, 3.138], [-6.212, 2.501, 3.138], [-6.212, 0.602, 3.138], [0.0, 0.014, 4.931], [0.0, 3.089, 4.931], [-6.212, 0.014, 4.931], [-6.212, 3.089, 4.931], [-3.106, 0.014, 4.931], [-3.106, 3.089, 4.931], [-1.545, 2.502, 5.825], [-1.544, 0.602, 5.841], [-7.773, 2.502, 5.826], [-7.775, 0.602, 5.844], [-4.658, 2.5, 5.812], [-4.659, 0.605, 5.819], [-4.659, 4.986, 7.59], [-1.526, 4.984, 7.622], [-7.788, 4.984, 7.626], [-4.657, 3.088, 7.618], [-7.794, 3.087, 7.639], [-1.522, 3.088, 7.639], [-3.086, 0.603, 8.472], [-6.228, 0.601, 8.477], [-6.226, 2.491, 8.475], [-3.089, 2.493, 8.476], [0.002, 2.504, 8.578], [-0.003, 0.594, 8.633], [-3.128, 4.976, 10.223], [-6.186, 4.975, 10.236], [-6.244, 3.093, 10.271], [-3.065, 3.094, 10.277], [-9.316, 4.983, 10.433], [-9.315, 3.084, 10.454], [-4.652, 0.664, 10.994], [-4.662, 2.533, 11.109], [-7.698, 0.605, 11.28], [-1.625, 0.614, 11.303], [-7.709, 2.544, 11.327], [-1.594, 2.549, 11.336], [-2.341, 0.195, 12.873], [-7.064, 0.239, 12.898], [-4.676, 4.56, 12.966], [-4.656, 2.151, 13.781], [-6.996, 2.996, 13.823], [-2.133, 3.052, 13.827], [-9.244, 2.279, 13.933], [-7.987, 0.511, 15.027], [-3.149, 0.609, 15.11], [-0.868, 4.598, 15.195], [-5.535, 4.58, 15.173], [-3.167, 2.852, 16.087], [-7.843, 2.843, 16.108], [-5.624, 1.879, 16.176], [-0.894, 1.941, 16.235], [-4.544, 4.367, 17.331], [-9.194, 4.392, 17.387], [-6.952, 0.354, 17.473], [-2.286, 0.356, 17.46], [-4.634, 2.135, 18.388], [-9.28, 2.157, 18.431], [-6.85, 3.104, 18.536], [-2.219, 3.111, 18.516], [-3.277, 0.617, 19.641], [-7.908, 0.622, 19.661], [-5.493, 4.625, 19.79], [-0.846, 4.646, 19.749], [-3.177, 2.842, 20.703], [-7.843, 2.845, 20.717], [-5.581, 1.878, 20.844], [-0.93, 1.907, 20.787], [-4.502, 4.37, 22.002], [-9.232, 4.438, 21.945], [-6.958, 0.368, 22.088], [-2.286, 0.359, 22.066]]}, "structure_relaxed_in_r2scan": {"lattice_angstrom": [[0.0, 4.974, 0.0], [-9.318, 0.0, 0.0], [3.778, -0.014, 38.122]], "species": ["Si", "Si", "Rh", "Rh", "Si", "Rh", "Rh", "Si", "Rh", "Si", "Si", "Al", "Al", "N", "N", "Al", "N", "N", "Al", "N", "N", "Al", "Al", "N", "Al", "Al", "Al", "N", "N", "N", "N", "N", "Al", "Al", "Al", "Al", "N", "Al", "N", "Al", "N", "Al", "N", "Al", "N", "Al", "N", "Al", "N", "Al", "N", "Al", "N", "Al", "N", "Al", "N", "Al", "N", "Al", "N", "Al", "N", "Al", "N", "Al", "N", "Al", "N", "Al", "N", "Al", "N", "Al", "N", "Al", "N", "Al", "N", "Al", "N", "Al", "N", "Al", "N", "Al", "N", "Al", "N", "Al", "N", "Al", "N", "Al", "N", "Al", "Al", "Al", "N", "N", "N", "N", "N", "Al", "Al", "Al", "N", "Al", "Al", "N", "N", "Al", "N", "N", "Al", "N", "N", "Al", "Al", "Si", "Si", "Rh", "Si", "Rh", "Rh", "Si", "Rh", "Rh", "Si", "Si", "Si", "Si", "Rh", "Rh", "Rh", "Rh", "Si", "Si", "Si", "Si", "Rh", "Rh", "Rh", "Rh", "Si", "Si", "Si", "Si", "Rh", "Rh", "Rh", "Rh", "Si", "Si"], "cartesian_positions_angstrom": [[-8.416, 2.049, -15.192], [-3.747, 2.072, -15.238], [-1.482, 3.064, -15.133], [-5.971, 2.958, -15.047], [-4.713, 4.782, -13.9], [-2.508, 0.525, -13.764], [-6.947, 0.499, -13.76], [0.073, 4.555, -13.779], [-9.281, 2.042, -12.97], [-6.915, 2.773, -12.919], [-2.337, 2.694, -12.905], [-3.056, 0.068, -11.331], [-6.279, 0.072, -11.317], [-3.024, 3.101, -11.295], [-6.284, 3.108, -11.266], [-9.321, 5.028, -11.142], [-0.012, 3.16, -10.993], [-4.662, 0.606, -10.435], [-4.658, 2.499, -10.454], [-1.586, 0.618, -10.257], [-7.745, 0.622, -10.253], [-7.797, 2.502, -10.248], [-1.528, 2.497, -10.236], [-4.657, 3.085, -8.627], [-4.66, 4.996, -8.599], [-1.567, 4.985, -8.491], [-7.756, 4.986, -8.49], [-7.75, 3.095, -8.465], [-1.573, 3.094, -8.461], [-6.183, 0.602, -7.632], [-3.138, 0.602, -7.631], [-9.32, 0.604, -7.606], [-6.187, 2.501, -7.639], [-3.135, 2.5, -7.634], [-9.319, 2.503, -7.6], [-6.203, 0.015, -5.838], [-6.202, 3.087, -5.836], [-3.115, 0.015, -5.837], [-3.116, 3.088, -5.834], [-0.0, 0.013, -5.821], [-0.0, 3.091, -5.811], [-7.765, 2.501, -4.931], [-7.765, 0.602, -4.931], [-4.659, 2.501, -4.931], [-4.659, 0.602, -4.931], [-1.553, 2.501, -4.931], [-1.553, 0.602, -4.931], [-4.659, 0.014, -3.138], [-4.659, 3.089, -3.138], [-1.553, 0.014, -3.138], [-1.553, 3.089, -3.138], [-7.765, 0.014, -3.138], [-7.765, 3.089, -3.138], [-6.212, 2.501, -2.242], [-6.212, 0.602, -2.242], [-3.106, 2.501, -2.242], [-3.106, 0.602, -2.242], [0.0, 2.501, -2.242], [0.0, 0.602, -2.242], [-3.106, 0.014, -0.448], [-3.106, 3.089, -0.448], [0.0, 0.014, -0.448], [0.0, 3.089, -0.448], [-6.212, 0.014, -0.448], [-6.212, 3.089, -0.448], [-4.659, 2.501, 0.448], [-4.659, 0.602, 0.448], [-1.553, 2.501, 0.448], [-1.553, 0.602, 0.448], [-7.765, 2.501, 0.448], [-7.765, 0.602, 0.448], [-1.553, 0.014, 2.242], [-1.553, 3.089, 2.242], [-7.765, 0.014, 2.242], [-7.765, 3.089, 2.242], [-4.659, 0.014, 2.242], [-4.659, 3.089, 2.242], [-3.106, 2.501, 3.138], [-3.106, 0.602, 3.138], [0.0, 2.501, 3.138], [0.0, 0.602, 3.138], [-6.212, 2.501, 3.138], [-6.212, 0.602, 3.138], [0.0, 0.014, 4.931], [0.0, 3.089, 4.931], [-6.212, 0.014, 4.931], [-6.212, 3.089, 4.931], [-3.106, 0.014, 4.931], [-3.106, 3.089, 4.931], [-1.544, 2.502, 5.837], [-1.542, 0.601, 5.835], [-7.773, 2.502, 5.838], [-7.774, 0.6, 5.837], [-4.658, 2.5, 5.822], [-4.658, 0.604, 5.812], [-4.655, 4.989, 7.601], [-1.521, 4.985, 7.635], [-7.786, 4.987, 7.64], [-4.652, 3.09, 7.607], [-7.79, 3.088, 7.633], [-1.518, 3.088, 7.632], [-3.082, 0.606, 8.463], [-6.223, 0.606, 8.467], [-6.217, 2.497, 8.491], [-3.088, 2.497, 8.493], [0.006, 2.509, 8.6], [0.002, 0.598, 8.629], [-3.124, 4.981, 10.238], [-6.173, 4.986, 10.25], [-6.226, 3.107, 10.256], [-3.066, 3.102, 10.26], [-9.311, 4.983, 10.456], [-9.308, 3.089, 10.438], [-4.641, 0.67, 10.995], [-4.649, 2.539, 11.144], [-7.685, 0.618, 11.271], [-1.627, 0.612, 11.297], [-7.69, 2.556, 11.32], [-1.596, 2.552, 11.334], [-2.308, 0.202, 12.908], [-7.048, 0.281, 12.923], [-4.68, 4.526, 12.972], [-4.712, 2.063, 13.782], [-7.011, 2.982, 13.765], [-2.132, 3.007, 13.769], [-9.244, 2.291, 13.906], [-7.986, 0.467, 15.053], [-3.157, 0.57, 15.137], [-0.891, 4.553, 15.243], [-5.541, 4.53, 15.196], [-3.203, 2.891, 16.067], [-7.864, 2.93, 16.079], [-5.618, 1.937, 16.107], [-0.856, 2.011, 16.161], [-4.615, 4.462, 17.397], [-9.3, 4.486, 17.475], [-6.984, 0.392, 17.473], [-2.32, 0.425, 17.484], [-4.659, 2.087, 18.352], [-9.286, 2.096, 18.373], [-6.948, 3.029, 18.409], [-2.321, 3.009, 18.4], [-3.225, 0.542, 19.719], [-7.853, 0.521, 19.728], [-5.514, 4.572, 19.774], [-0.887, 4.581, 19.753], [-3.19, 2.876, 20.654], [-7.854, 2.91, 20.644], [-5.56, 1.973, 20.729], [-0.874, 1.998, 20.652], [-4.558, 4.42, 22.019], [-9.322, 4.493, 21.966], [-6.973, 0.4, 22.061], [-2.312, 0.442, 22.049]]}}, {"contact_face": "(100)", "contact_strains_percent": [6.2, -0.5], "area_angstrom2": 46.3, "formula": "Al54N54Rh24Si26", "electron_barrier_eV": 2.6, "hole_barrier_eV": 3.01, "interface_energy_J_per_m2": 2.33, "rough_electron_barriers_at_the_semiconductors_upper_and_lower_faces_from_the_field_in_its_middle_eV": [2.51, 2.68], "k_mesh": [6, 4, 1], "largest_force_eV_per_angstrom": 0.095, "relaxation_settled": true, "thickest_mixed_layer_angstrom": 0.0, "contact_atoms": 50, "contact_atoms_over_3.6_angstrom_from_the_semiconductors": 32, "structure_from_the_learned_potential": {"lattice_angstrom": [[0.0, 4.974, 0.0], [-9.318, 0.0, 0.0], [0.714, -1.124, 39.546]], "species": ["Si", "Si", "Si", "Si", "Rh", "Rh", "Rh", "Rh", "Si", "Si", "Rh", "Rh", "Si", "Si", "Si", "N", "Al", "Al", "Al", "N", "N", "N", "Al", "N", "Al", "N", "Al", "N", "Al", "N", "Al", "Al", "N", "N", "N", "N", "Al", "Al", "Al", "Al", "N", "Al", "N", "Al", "N", "Al", "N", "Al", "N", "Al", "N", "Al", "N", "Al", "N", "Al", "N", "Al", "N", "Al", "N", "Al", "N", "Al", "N", "Al", "N", "Al", "N", "Al", "N", "Al", "N", "Al", "N", "Al", "N", "Al", "N", "Al", "N", "Al", "N", "Al", "N", "Al", "N", "Al", "N", "Al", "N", "Al", "N", "Al", "N", "Al", "N", "Al", "N", "Al", "Al", "Al", "N", "N", "N", "N", "Al", "Al", "N", "Al", "N", "Al", "N", "Al", "N", "Al", "N", "N", "N", "Al", "Al", "Al", "N", "Si", "Si", "Si", "Rh", "Rh", "Si", "Si", "Rh", "Rh", "Rh", "Si", "Rh", "Si", "Si", "Si", "Rh", "Rh", "Rh", "Rh", "Si", "Si", "Si", "Si", "Rh", "Rh", "Rh", "Rh", "Si", "Si", "Si", "Si", "Rh", "Rh", "Rh", "Rh"], "cartesian_positions_angstrom": [[-4.105, 2.012, -16.667], [-8.815, 1.994, -16.667], [-2.764, 4.333, -15.862], [-7.312, 4.611, -15.883], [-6.336, 1.754, -15.831], [-1.742, 1.893, -15.812], [-8.498, 3.144, -14.592], [-4.352, 2.991, -14.428], [-0.636, 5.014, -14.308], [-5.297, 0.343, -14.083], [-2.935, 0.412, -13.665], [-7.718, 0.687, -13.4], [-6.461, 2.8, -13.168], [-2.7, 2.748, -12.85], [-0.31, 2.391, -12.766], [-6.256, 3.105, -11.349], [-6.29, 0.054, -11.3], [-3.095, 5.011, -11.251], [-9.237, 5.004, -11.229], [-0.006, 3.088, -11.151], [-3.074, 3.089, -11.131], [-4.7, 0.601, -10.397], [-4.69, 2.496, -10.386], [-1.518, 0.59, -10.324], [-7.745, 2.485, -10.305], [-7.748, 0.604, -10.244], [-1.549, 2.478, -10.217], [-4.678, 3.08, -8.588], [-4.674, 4.985, -8.553], [-7.758, 3.082, -8.529], [-1.544, 4.978, -8.498], [-7.758, 4.976, -8.467], [-1.549, 3.086, -8.479], [-3.12, 0.598, -7.656], [-6.198, 0.6, -7.622], [-9.317, 0.598, -7.61], [-3.128, 2.499, -7.627], [-6.205, 2.495, -7.622], [-9.308, 2.492, -7.597], [-6.207, 0.013, -5.818], [-6.21, 3.088, -5.84], [-3.11, 0.016, -5.832], [-3.113, 3.088, -5.844], [-0.0, 0.012, -5.809], [0.004, 3.09, -5.825], [-7.765, 2.501, -4.931], [-7.765, 0.602, -4.931], [-4.659, 2.501, -4.931], [-4.659, 0.602, -4.931], [-1.553, 2.501, -4.931], [-1.553, 0.602, -4.931], [-4.659, 0.014, -3.138], [-4.659, 3.089, -3.138], [-1.553, 0.014, -3.138], [-1.553, 3.089, -3.138], [-7.765, 0.014, -3.138], [-7.765, 3.089, -3.138], [-6.212, 2.501, -2.242], [-6.212, 0.602, -2.242], [-3.106, 2.501, -2.242], [-3.106, 0.602, -2.242], [0.0, 2.501, -2.242], [0.0, 0.602, -2.242], [-3.106, 0.014, -0.448], [-3.106, 3.089, -0.448], [0.0, 0.014, -0.448], [0.0, 3.089, -0.448], [-6.212, 0.014, -0.448], [-6.212, 3.089, -0.448], [-4.659, 2.501, 0.448], [-4.659, 0.602, 0.448], [-1.553, 2.501, 0.448], [-1.553, 0.602, 0.448], [-7.765, 2.501, 0.448], [-7.765, 0.602, 0.448], [-1.553, 0.014, 2.242], [-1.553, 3.089, 2.242], [-7.765, 0.014, 2.242], [-7.765, 3.089, 2.242], [-4.659, 0.014, 2.242], [-4.659, 3.089, 2.242], [-3.106, 2.501, 3.138], [-3.106, 0.602, 3.138], [0.0, 2.501, 3.138], [0.0, 0.602, 3.138], [-6.212, 2.501, 3.138], [-6.212, 0.602, 3.138], [0.0, 0.014, 4.931], [0.0, 3.089, 4.931], [-6.212, 0.014, 4.931], [-6.212, 3.089, 4.931], [-3.106, 0.014, 4.931], [-3.106, 3.089, 4.931], [-1.552, 2.499, 5.809], [-1.549, 0.604, 5.827], [-7.76, 2.501, 5.818], [-7.763, 0.603, 5.841], [-4.663, 2.504, 5.829], [-4.666, 0.603, 5.843], [-1.54, 4.979, 7.599], [-4.68, 4.988, 7.625], [-7.755, 4.984, 7.623], [-1.547, 3.085, 7.612], [-7.751, 3.088, 7.621], [-4.673, 3.088, 7.652], [-3.101, 0.601, 8.479], [-9.306, 2.488, 8.47], [-3.098, 2.493, 8.489], [-9.306, 0.594, 8.537], [-6.227, 2.504, 8.549], [-6.229, 0.6, 8.589], [-3.103, 4.964, 10.217], [-9.296, 3.081, 10.256], [-9.288, 4.966, 10.313], [-3.071, 3.079, 10.31], [-6.234, 4.996, 10.389], [-6.257, 3.101, 10.388], [-4.62, 0.63, 11.136], [-1.56, 0.571, 11.151], [-1.486, 2.491, 11.2], [-4.651, 2.555, 11.238], [-7.831, 2.544, 11.315], [-7.794, 0.623, 11.371], [-1.832, 4.87, 12.793], [-4.274, 0.374, 12.862], [-7.977, 0.313, 13.188], [-9.326, 3.176, 13.404], [-4.52, 2.99, 13.635], [-2.248, 2.314, 13.937], [-6.859, 3.1, 14.085], [-5.893, 0.443, 14.506], [-0.644, 0.677, 14.565], [-7.894, 1.926, 15.848], [-4.288, 4.129, 15.879], [-3.409, 1.76, 15.951], [-8.991, 4.033, 15.934], [-5.729, 1.577, 16.738], [-1.134, 1.657, 16.727], [-2.095, 4.32, 16.856], [-6.858, 4.365, 16.971], [-4.472, 3.195, 18.158], [-9.168, 3.093, 18.157], [-3.417, 0.838, 18.222], [-8.084, 0.909, 18.239], [-2.047, 3.405, 19.074], [-6.669, 3.372, 19.105], [-5.602, 0.692, 19.186], [-0.947, 0.627, 19.208], [-3.255, 1.836, 20.41], [-7.959, 1.852, 20.45], [-4.344, 4.093, 20.505], [-9.028, 4.07, 20.53], [-5.754, 1.608, 21.386], [-1.08, 1.602, 21.409], [-2.166, 4.309, 21.487], [-6.824, 4.352, 21.441], [-4.478, 3.112, 22.672], [-9.142, 3.175, 22.75]]}, "structure_relaxed_in_r2scan": {"lattice_angstrom": [[0.0, 4.974, 0.0], [-9.318, 0.0, 0.0], [0.742, -1.113, 39.468]], "species": ["Si", "Si", "Si", "Si", "Rh", "Rh", "Rh", "Rh", "Si", "Si", "Rh", "Rh", "Si", "Si", "Si", "N", "Al", "Al", "Al", "N", "N", "N", "Al", "N", "Al", "N", "Al", "N", "Al", "N", "Al", "Al", "N", "N", "N", "N", "Al", "Al", "Al", "Al", "N", "Al", "N", "Al", "N", "Al", "N", "Al", "N", "Al", "N", "Al", "N", "Al", "N", "Al", "N", "Al", "N", "Al", "N", "Al", "N", "Al", "N", "Al", "N", "Al", "N", "Al", "N", "Al", "N", "Al", "N", "Al", "N", "Al", "N", "Al", "N", "Al", "N", "Al", "N", "Al", "N", "Al", "N", "Al", "N", "Al", "N", "Al", "N", "Al", "N", "Al", "N", "Al", "Al", "Al", "N", "N", "N", "N", "Al", "Al", "N", "Al", "N", "Al", "N", "Al", "N", "Al", "N", "N", "N", "Al", "Al", "Al", "N", "Si", "Si", "Si", "Rh", "Rh", "Si", "Si", "Rh", "Rh", "Rh", "Si", "Rh", "Si", "Si", "Si", "Rh", "Rh", "Rh", "Rh", "Si", "Si", "Si", "Si", "Rh", "Rh", "Rh", "Rh", "Si", "Si", "Si", "Si", "Rh", "Rh", "Rh", "Rh"], "cartesian_positions_angstrom": [[-4.185, 1.932, -16.635], [-8.89, 1.934, -16.626], [-2.802, 4.23, -15.863], [-7.336, 4.584, -15.863], [-6.427, 1.744, -15.824], [-1.862, 1.909, -15.832], [-8.48, 3.128, -14.554], [-4.386, 2.949, -14.382], [-0.702, 5.011, -14.299], [-5.408, 0.348, -13.957], [-3.018, 0.398, -13.719], [-7.854, 0.708, -13.408], [-6.475, 2.75, -13.16], [-2.654, 2.722, -12.859], [-0.287, 2.446, -12.707], [-6.252, 3.113, -11.338], [-6.292, 0.07, -11.328], [-3.086, 5.013, -11.291], [-9.21, 5.033, -11.236], [0.012, 3.133, -11.088], [-3.068, 3.104, -11.124], [-4.688, 0.609, -10.403], [-4.682, 2.502, -10.409], [-1.51, 0.613, -10.334], [-7.731, 2.502, -10.294], [-7.728, 0.627, -10.217], [-1.547, 2.497, -10.226], [-4.674, 3.088, -8.583], [-4.669, 4.995, -8.585], [-7.748, 3.095, -8.502], [-1.539, 4.992, -8.53], [-7.748, 4.988, -8.473], [-1.546, 3.097, -8.469], [-3.115, 0.603, -7.655], [-6.185, 0.605, -7.612], [-9.316, 0.605, -7.604], [-3.127, 2.506, -7.64], [-6.195, 2.501, -7.626], [-9.303, 2.501, -7.604], [-6.204, 0.014, -5.828], [-6.208, 3.089, -5.828], [-3.11, 0.018, -5.848], [-3.113, 3.088, -5.837], [-0.002, 0.013, -5.821], [0.003, 3.091, -5.815], [-7.765, 2.501, -4.931], [-7.765, 0.602, -4.931], [-4.659, 2.501, -4.931], [-4.659, 0.602, -4.931], [-1.553, 2.501, -4.931], [-1.553, 0.602, -4.931], [-4.659, 0.014, -3.138], [-4.659, 3.089, -3.138], [-1.553, 0.014, -3.138], [-1.553, 3.089, -3.138], [-7.765, 0.014, -3.138], [-7.765, 3.089, -3.138], [-6.212, 2.501, -2.242], [-6.212, 0.602, -2.242], [-3.106, 2.501, -2.242], [-3.106, 0.602, -2.242], [0.0, 2.501, -2.242], [0.0, 0.602, -2.242], [-3.106, 0.014, -0.448], [-3.106, 3.089, -0.448], [0.0, 0.014, -0.448], [0.0, 3.089, -0.448], [-6.212, 0.014, -0.448], [-6.212, 3.089, -0.448], [-4.659, 2.501, 0.448], [-4.659, 0.602, 0.448], [-1.553, 2.501, 0.448], [-1.553, 0.602, 0.448], [-7.765, 2.501, 0.448], [-7.765, 0.602, 0.448], [-1.553, 0.014, 2.242], [-1.553, 3.089, 2.242], [-7.765, 0.014, 2.242], [-7.765, 3.089, 2.242], [-4.659, 0.014, 2.242], [-4.659, 3.089, 2.242], [-3.106, 2.501, 3.138], [-3.106, 0.602, 3.138], [0.0, 2.501, 3.138], [0.0, 0.602, 3.138], [-6.212, 2.501, 3.138], [-6.212, 0.602, 3.138], [0.0, 0.014, 4.931], [0.0, 3.089, 4.931], [-6.212, 0.014, 4.931], [-6.212, 3.089, 4.931], [-3.106, 0.014, 4.931], [-3.106, 3.089, 4.931], [-1.554, 2.5, 5.822], [-1.549, 0.603, 5.82], [-7.758, 2.501, 5.828], [-7.762, 0.602, 5.832], [-4.663, 2.504, 5.844], [-4.665, 0.602, 5.837], [-1.538, 4.986, 7.61], [-4.679, 4.992, 7.637], [-7.751, 4.987, 7.631], [-1.549, 3.089, 7.609], [-7.743, 3.091, 7.613], [-4.668, 3.09, 7.65], [-3.1, 0.609, 8.474], [-9.301, 2.497, 8.483], [-3.096, 2.503, 8.525], [-9.302, 0.603, 8.519], [-6.222, 2.51, 8.576], [-6.225, 0.604, 8.58], [-3.101, 4.98, 10.231], [-9.283, 3.101, 10.237], [-9.29, 4.978, 10.315], [-3.07, 3.096, 10.326], [-6.229, 4.994, 10.4], [-6.243, 3.104, 10.385], [-4.62, 0.622, 11.137], [-1.554, 0.615, 11.11], [-1.466, 2.521, 11.225], [-4.646, 2.548, 11.284], [-7.828, 2.561, 11.337], [-7.79, 0.63, 11.344], [-1.826, 4.922, 12.768], [-4.235, 0.288, 12.878], [-7.985, 0.281, 13.151], [-9.466, 3.209, 13.409], [-4.583, 2.897, 13.699], [-2.281, 2.374, 14.045], [-6.95, 3.028, 13.926], [-5.924, 0.392, 14.481], [-0.596, 0.712, 14.507], [-7.919, 1.966, 15.823], [-4.296, 4.176, 15.867], [-3.496, 1.69, 15.986], [-9.009, 4.082, 15.93], [-5.794, 1.611, 16.735], [-1.167, 1.659, 16.662], [-2.084, 4.32, 16.782], [-6.876, 4.338, 16.972], [-4.416, 3.256, 18.17], [-9.18, 3.071, 18.121], [-3.45, 0.764, 18.228], [-8.113, 0.892, 18.225], [-2.061, 3.356, 19.032], [-6.649, 3.293, 19.077], [-5.676, 0.735, 19.118], [-1.002, 0.634, 19.153], [-3.329, 1.765, 20.423], [-8.034, 1.817, 20.456], [-4.332, 4.151, 20.476], [-9.04, 4.081, 20.5], [-5.799, 1.635, 21.358], [-1.116, 1.625, 21.356], [-2.108, 4.224, 21.402], [-6.804, 4.306, 21.365], [-4.452, 3.146, 22.633], [-9.113, 3.175, 22.767]]}}, {"contact_face": "(110)", "contact_strains_percent": [6.2, -6.2], "area_angstrom2": 30.9, "formula": "Al36N36Rh16Si16", "electron_barrier_eV": 2.53, "hole_barrier_eV": 3.08, "interface_energy_J_per_m2": 2.08, "k_mesh": [6, 4, 1], "largest_force_eV_per_angstrom": 0.107, "relaxation_settled": true, "thickest_mixed_layer_angstrom": 0.0, "contact_atoms": 32, "contact_atoms_over_3.6_angstrom_from_the_semiconductors": 22, "structure_from_the_learned_potential": {"lattice_angstrom": [[0.0, 4.974, 0.0], [-6.212, 0.0, 0.0], [-1.111, 0.004, 38.283]], "species": ["Si", "Si", "Si", "Rh", "Rh", "Rh", "Rh", "Si", "Si", "Al", "Al", "N", "N", "N", "Al", "Al", "N", "Al", "N", "N", "Al", "N", "N", "Al", "Al", "Al", "N", "Al", "N", "Al", "N", "Al", "N", "Al", "N", "Al", "N", "Al", "N", "Al", "N", "Al", "N", "Al", "N", "Al", "N", "Al", "N", "Al", "N", "Al", "N", "Al", "N", "Al", "N", "Al", "N", "Al", "N", "Al", "N", "Al", "N", "Al", "Al", "N", "N", "Al", "N", "N", "Al", "N", "Al", "Al", "N", "N", "N", "Al", "Al", "Si", "Si", "Rh", "Rh", "Rh", "Rh", "Si", "Si", "Si", "Si", "Rh", "Rh", "Rh", "Rh", "Si", "Si", "Si", "Si", "Rh", "Rh", "Rh", "Rh", "Si"], "cartesian_positions_angstrom": [[-5.654, 2.75, -15.993], [-0.967, 0.231, -15.641], [-3.497, 0.956, -15.006], [-1.689, 2.661, -14.919], [-4.231, 3.711, -14.284], [-5.633, 1.224, -14.141], [-1.881, 0.237, -13.398], [-0.068, 3.275, -13.061], [-2.924, 2.464, -12.856], [-0.095, 0.104, -11.276], [-3.059, 4.972, -11.248], [-0.02, 3.132, -11.24], [-3.069, 3.037, -11.176], [-4.675, 0.587, -10.41], [-4.675, 2.482, -10.351], [-1.528, 2.486, -10.258], [-1.564, 0.611, -10.232], [-4.667, 4.981, -8.547], [-4.664, 3.077, -8.57], [-1.546, 3.088, -8.501], [-1.552, 4.979, -8.462], [-3.126, 0.596, -7.632], [-6.197, 0.6, -7.624], [-3.116, 2.493, -7.621], [-6.201, 2.496, -7.61], [0.006, 0.013, -5.816], [0.003, 3.089, -5.835], [-3.112, 0.013, -5.82], [-3.109, 3.087, -5.842], [-1.553, 2.501, -4.931], [-1.553, 0.602, -4.931], [-4.659, 2.501, -4.931], [-4.659, 0.602, -4.931], [-4.659, 0.014, -3.138], [-4.659, 3.089, -3.138], [-1.553, 0.014, -3.138], [-1.553, 3.089, -3.138], [0.0, 2.501, -2.242], [0.0, 0.602, -2.242], [-3.106, 2.501, -2.242], [-3.106, 0.602, -2.242], [-3.106, 0.014, -0.448], [-3.106, 3.089, -0.448], [0.0, 0.014, -0.448], [0.0, 3.089, -0.448], [-4.659, 2.501, 0.448], [-4.659, 0.602, 0.448], [-1.553, 2.501, 0.448], [-1.553, 0.602, 0.448], [-1.553, 0.014, 2.242], [-1.553, 3.089, 2.242], [-4.659, 0.014, 2.242], [-4.659, 3.089, 2.242], [-3.106, 2.501, 3.138], [-3.106, 0.602, 3.138], [0.0, 2.501, 3.138], [0.0, 0.602, 3.138], [0.0, 0.014, 4.931], [0.0, 3.089, 4.931], [-3.106, 0.014, 4.931], [-3.106, 3.089, 4.931], [-1.558, 2.501, 5.816], [-1.557, 0.604, 5.834], [-4.652, 2.501, 5.82], [-4.656, 0.602, 5.841], [-1.563, 4.984, 7.61], [-4.649, 4.982, 7.621], [-1.568, 3.088, 7.624], [-4.638, 3.084, 7.632], [-0.001, 2.495, 8.463], [-0.007, 0.603, 8.5], [-3.101, 0.592, 8.57], [-3.096, 2.496, 8.547], [-6.201, 3.099, 10.233], [-0.025, 4.975, 10.257], [-3.089, 4.97, 10.351], [-3.09, 3.076, 10.411], [-4.694, 0.553, 11.174], [-1.533, 0.647, 11.241], [-4.706, 2.488, 11.248], [-1.46, 2.594, 11.278], [-4.839, 4.954, 12.852], [-1.48, 0.788, 13.061], [-5.885, 2.726, 13.4], [-2.133, 3.715, 14.139], [-3.534, 1.225, 14.283], [-6.073, 0.174, 14.919], [-4.269, 3.444, 15.002], [-0.584, 2.728, 15.64], [-2.11, 0.263, 15.994], [-4.597, 1.034, 16.571], [-2.804, 2.596, 16.754], [-5.268, 3.733, 17.373], [-0.509, 1.225, 17.584], [-2.975, 0.12, 18.269], [-1.173, 3.517, 18.352], [-3.679, 2.771, 18.973], [-5.194, 0.286, 19.308], [-1.489, 1.03, 19.931], [-5.897, 2.599, 20.015], [-2.152, 3.708, 20.694], [-3.605, 1.243, 20.915], [-6.07, 0.108, 21.527], [-4.276, 3.52, 21.706]]}, "structure_relaxed_in_r2scan": {"lattice_angstrom": [[0.0, 4.974, 0.0], [-6.212, 0.0, 0.0], [-1.129, -0.003, 38.324]], "species": ["Si", "Si", "Si", "Rh", "Rh", "Rh", "Rh", "Si", "Si", "Al", "Al", "N", "N", "N", "Al", "Al", "N", "Al", "N", "N", "Al", "N", "N", "Al", "Al", "Al", "N", "Al", "N", "Al", "N", "Al", "N", "Al", "N", "Al", "N", "Al", "N", "Al", "N", "Al", "N", "Al", "N", "Al", "N", "Al", "N", "Al", "N", "Al", "N", "Al", "N", "Al", "N", "Al", "N", "Al", "N", "Al", "N", "Al", "N", "Al", "Al", "N", "N", "Al", "N", "N", "Al", "N", "Al", "Al", "N", "N", "N", "Al", "Al", "Si", "Si", "Rh", "Rh", "Rh", "Rh", "Si", "Si", "Si", "Si", "Rh", "Rh", "Rh", "Rh", "Si", "Si", "Si", "Si", "Rh", "Rh", "Rh", "Rh", "Si"], "cartesian_positions_angstrom": [[-5.668, 2.749, -16.012], [-0.982, 0.207, -15.649], [-3.51, 0.988, -15.025], [-1.699, 2.703, -14.959], [-4.234, 3.735, -14.261], [-5.644, 1.276, -14.145], [-1.908, 0.244, -13.432], [-0.076, 3.279, -13.061], [-2.882, 2.501, -12.862], [-0.094, 0.115, -11.282], [-3.049, 4.989, -11.274], [-0.025, 3.146, -11.224], [-3.071, 3.052, -11.157], [-4.673, 0.602, -10.404], [-4.675, 2.492, -10.364], [-1.527, 2.495, -10.261], [-1.555, 0.626, -10.22], [-4.665, 4.991, -8.574], [-4.664, 3.086, -8.559], [-1.545, 3.098, -8.487], [-1.549, 4.988, -8.478], [-3.126, 0.601, -7.626], [-6.193, 0.604, -7.617], [-3.116, 2.5, -7.632], [-6.2, 2.501, -7.619], [0.007, 0.015, -5.83], [0.004, 3.09, -5.825], [-3.113, 0.015, -5.834], [-3.109, 3.088, -5.832], [-1.553, 2.501, -4.931], [-1.553, 0.602, -4.931], [-4.659, 2.501, -4.931], [-4.659, 0.602, -4.931], [-4.659, 0.014, -3.138], [-4.659, 3.089, -3.138], [-1.553, 0.014, -3.138], [-1.553, 3.089, -3.138], [0.0, 2.501, -2.242], [0.0, 0.602, -2.242], [-3.106, 2.501, -2.242], [-3.106, 0.602, -2.242], [-3.106, 0.014, -0.448], [-3.106, 3.089, -0.448], [0.0, 0.014, -0.448], [0.0, 3.089, -0.448], [-4.659, 2.501, 0.448], [-4.659, 0.602, 0.448], [-1.553, 2.501, 0.448], [-1.553, 0.602, 0.448], [-1.553, 0.014, 2.242], [-1.553, 3.089, 2.242], [-4.659, 0.014, 2.242], [-4.659, 3.089, 2.242], [-3.106, 2.501, 3.138], [-3.106, 0.602, 3.138], [0.0, 2.501, 3.138], [0.0, 0.602, 3.138], [0.0, 0.014, 4.931], [0.0, 3.089, 4.931], [-3.106, 0.014, 4.931], [-3.106, 3.089, 4.931], [-1.56, 2.501, 5.829], [-1.557, 0.603, 5.825], [-4.652, 2.5, 5.833], [-4.655, 0.601, 5.833], [-1.565, 4.986, 7.618], [-4.649, 4.984, 7.631], [-1.571, 3.089, 7.616], [-4.638, 3.086, 7.625], [-0.003, 2.498, 8.477], [-0.007, 0.609, 8.486], [-3.1, 0.597, 8.558], [-3.099, 2.502, 8.572], [-6.209, 3.109, 10.22], [-0.025, 4.979, 10.259], [-3.088, 4.976, 10.362], [-3.092, 3.086, 10.403], [-4.693, 0.561, 11.155], [-1.527, 0.656, 11.222], [-4.714, 2.498, 11.271], [-1.46, 2.599, 11.282], [-4.881, 4.984, 12.86], [-1.475, 0.79, 13.06], [-5.854, 2.727, 13.43], [-2.118, 3.759, 14.14], [-3.528, 1.245, 14.258], [-6.064, 0.214, 14.955], [-4.251, 3.472, 15.021], [-0.568, 2.691, 15.646], [-2.093, 0.258, 16.008], [-4.614, 1.076, 16.615], [-2.766, 2.581, 16.718], [-5.262, 3.713, 17.346], [-0.516, 1.192, 17.669], [-3.006, 0.133, 18.272], [-1.16, 3.55, 18.353], [-3.682, 2.73, 18.953], [-5.207, 0.243, 19.366], [-1.518, 1.063, 19.966], [-5.884, 2.62, 20.048], [-2.162, 3.679, 20.651], [-3.628, 1.226, 20.973], [-6.124, 0.094, 21.601], [-4.275, 3.563, 21.705]]}}], "notes_on_the_results": {"notes": ["the search could add or remove atoms at the chemical potentials given, as if from a reservoir, and the interface energy includes what that gained; had the two crystals been their only source, with pure elements left over, the same cells would give 2.22 J/m², or less if those elements reacted in turn"]}, "run_times": ["structure search with the learned potential PET-MAD, 5 runs (104 to 216 atoms): 621 to 981 s each on 16 vCPUs (AMD EPYC).", "r²SCAN relaxation in our DFT code, 4 runs (104 to 158 atoms): 93 to 274 s each on 16 vCPUs (AMD EPYC, Intel Xeon).", "r²SCAN single point in our DFT code (104 atoms): 236 s on 16 vCPUs (Intel Xeon).", "r²SCAN single point in our DFT code, 3 runs (104 to 158 atoms): 62 to 138 s each on 16 vCPUs (AMD EPYC)."]}